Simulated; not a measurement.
{"formula": "Ag3RuCl2F6", "space_group": "C2/m", "property": "magnetic ground state among collinear orders", "method": {"name": "r²SCAN", "program": "dft", "known_error": "On insulators without a U in our tests, it told rightly whether a magnet has a net moment or is an antiferromagnet in 124 of 135, missed measured ordered moments by 0.4 μB on average, and gave an order to 9 of 22 that really have none. Its competing phases and elements may have used any of our builds. Put on one zero, their energies agreed within 0.13 meV per atom in nine of ten, but about one magnetic run in fifty ended in another state."}, "notes": ["The moments are spins alone, and a site's is that within a sphere whose radius is about 0.4 of its atom's shortest bond. That holds only a third to three quarters of a 4d or 5d ion's spin.", "A label such as F1 counts that element's sites, in the structure's order."], "caution": "Some of these results are doubtful; see the notes after them.", "structure": {"cell": {"a": 13.196, "b": 6.807, "c": 4.591, "beta": 90.65}, "sites": [["Ag", "2a", 0, 0, 0], ["Ag", "4f", 0.25, 0.25, 0.5], ["Ru", "2d", 0, 0.5, 0.5], ["Cl", "4i", 0.1834, 0, 0.1598], ["F", "4i", 0.3836, 0, 0.7328], ["F", "8j", 0.0626, 0.3013, 0.7239]], "relaxed_in": "r²SCAN", "starting_structure": "a calculated one from the Alexandria database"}, "values": {"magnetic_order": "antiferromagnetic", "kind_of_order_is_decided_in_this_method": true, "net_moment_μB_per_formula_unit": 0.0, "site_moments_μB": {"Ru": [1.5, -1.5], "F1": [0.11, -0.11], "F2": [0.11, -0.11]}, "list_of_orders": [{"order": "the ground state's order (spins opposed in all of the Ru–Ru pairs at 4.59 Å, none at 6.81 Å and all at 7.43 Å)", "energy_meV_per_magnetic_atom": -8.2}, {"order": "spins opposed in none of the Ru–Ru pairs at 4.59 Å, none at 6.81 Å and all at 7.43 Å", "energy_meV_per_magnetic_atom": -7.5}, {"order": "spins opposed in all of the Ru–Ru pairs at 4.59 Å, all at 6.81 Å and half at 7.43 Å", "energy_meV_per_magnetic_atom": -6.4}, {"order": "spins opposed in none of the Ru–Ru pairs at 4.59 Å, all at 6.81 Å and half at 7.43 Å", "energy_meV_per_magnetic_atom": -4.7}, {"order": "parallel spins", "energy_meV_per_magnetic_atom": 0}]}, "ground_state": {"method": "r²SCAN", "program": "dft", "energy_above_hull_meV_per_atom": 0}, "notes_on_the_results": {"notes": ["By their coarse meshes of k-points, the list's energies can be several meV off.", "Spins are opposed in all of the Ru–Ru pairs at 4.59 Å.", "This is the lowest state found from 11 collinear starts. The list's distances and energies, per Ru, are from rougher runs with fewer k-points, on the structure relaxed from parallel spins. With the two compared states relaxed and with the full k-points, this state lies 8.1 meV per Ru below parallel spins. The list leaves out further states, from −4.4 up.", "Without a U, the gap in r²SCAN of a compound with moments on an open d shell can be several times too narrow.", "The ground state leaves out spin–orbit coupling, which is strong on Ru, and can change or remove the moments, and with them the order and any gap."]}}